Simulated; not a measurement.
{"formula": "Ba3NbAs4", "space_group": "Pnma", "property": "orbital make-up of the electronic states", "method": {"name": "r²SCAN+rVV10, with Löwdin's projections of the states", "program": "our DFT code", "known_error": "In our tests on 61 crystals, our DFT code and VASP agreed within 0.05 eV on a centre and 1 point on a share nine times in ten, but another choice of orbitals often changes a share by 10 to 60% of itself, and typically moves a centre by 0.1 eV, or by 0.3 for an early metal's d and 0.7 for a metal's p."}, "notes": ["Our DFT code projects the states on free atoms' orbitals, made orthogonal by Löwdin's method, and our own script averages over energy, so counts and shares are approximate.", "A shell's centre is the mean energy of the middle 80% of its filled states, over all its element's atoms, and its marks are the means around their 10% and 90% points. Its count includes its share of the bonds, so a formally empty shell has one too.", "Energies are from the Fermi level, and states are counted down to −17 eV. A shell may have gaps between its marks, so its centre is a mean and needn't be a level. Weight in a distant band can pull a mark far out, and the centre too.", "Densities of states are of both spins, and are converged to about 5%, except beside narrow peaks and in dips. Those at the Fermi level are averaged over about 0.1 eV, so beside a steep edge they take in its tail.", "The rest of the states lies in shells that aren't named, such as most elements' outer s, or in no orbital, as between the atoms. Most metals' empty p shells aren't projected on, so their neighbours' counts and shares take in part of that weight.", "The empty d shell of Ba is projected on for the shares, and not for the counts.", "The d shell of Ba is wide enough to take in part of the neighbours' states, so its weight at the Fermi level can be too high.", "These states are calculated without spin–orbit coupling, which would split Ba 5p."], "structure": {"cell": {"a": 9.104, "b": 10.97, "c": 9.984}, "sites": [["Ba", "4c", 0.1462, 0.25, 0.0837], ["Ba", "8d", 0.0479, 0.5461, 0.3081], ["Nb", "4c", 0.2479, 0.25, 0.5249], ["As", "4c", 0.0072, 0.25, 0.4135], ["As", "4c", 0.2001, 0.25, 0.7629], ["As", "8d", 0.1396, 0.5448, 0.9819]], "relaxed_in": "r²SCAN+rVV10", "starting_structure": "a calculated one from the Alexandria database"}, "values": {"filled_shells": {"Ba 5p": {"electrons_per_atom": 6.0, "centre_eV": -13.58, "lower_mark_eV": -13.9, "upper_mark_eV": -12.9}, "Nb 4d": {"electrons_per_atom": 4.2, "centre_eV": -2.4, "lower_mark_eV": null, "upper_mark_eV": -1.1}, "As 4s": {"electrons_per_atom": 1.7, "centre_eV": -10.13, "lower_mark_eV": -11.7, "upper_mark_eV": -8.6}, "As 4p": {"electrons_per_atom": 4.2, "centre_eV": -2.15, "lower_mark_eV": -3.7, "upper_mark_eV": -1.0}}, "states_at_the_fermi_level_per_eV_per_atom": 0.13, "mean_states_per_eV_per_atom_in_ranges_from_the_fermi_level": {"−1.5 to 0 eV": 0.47, "−0.3 to 0 eV": 0.14, "0 to 0.3 eV": 0.15, "0 to 1.5 eV": 0.39}, "shares_at_the_fermi_level_percent": {"As 4p": 47, "Nb 4d": 26, "Ba 5d": 16, "As 4s": 5, "the rest": 5}, "states_at_the_fermi_level_per_eV_per_atom_of_its_element": {"Ba 5d": 0.057, "Nb 4d": 0.28, "As 4s": 0.013, "As 4p": 0.13}}, "ground_state": {"method": "r²SCAN+rVV10", "program": "our DFT code", "energy_above_hull_meV_per_atom": 25, "magnetic_order": "none"}, "notes_on_the_results": {"notes": ["Part of Nb 4d lies far down, among the s bands, which pull its lower mark down to −6.3 eV, so that isn't given as a value.", "Within 1.5 eV of the Fermi level the density of states, per eV and atom and averaged over about 0.1 eV, is highest (1.03) at −1.10 eV. Within 1.5 eV of the Fermi level it is lowest (0.035) at +0.75 eV."]}, "run_times": {"this_property": ["Our DFT code, r²SCAN+rVV10 single point with density of states, 2 runs (32 atoms, 4×4×4 k-mesh, 336-point k-mesh for the density of states): 3.4 to 5.1 min each on 16 vCPUs (AMD EPYC).", "Of these, the runs added for the analysis of the shells (methods run: r²SCAN+rVV10) used 82 vCPU-minutes.", "Of these, the runs added for the analysis of the Fermi level (methods run: r²SCAN+rVV10) used 55 vCPU-minutes.", "A calculation may also rest on runs that weren't added for it."]}}